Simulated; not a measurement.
{"formula": "LaRh2Zn2B", "space_group": "P4/mmm", "property": "electric field gradients and quadrupole couplings", "method": {"name": "r²SCAN", "program": "dft", "known_error": "In our tests on 74 crystals, 83 quadrupole couplings of various elements lay typically 10% from the measured ones, and within 25% four times in five, though small ones can be far off."}, "notes": ["The gradients are for atoms at rest. Vzz is the tensor's principal value of largest size. A coupling is the size of eQVzz/h, for the isotope's tabulated quadrupole moment Q (Stone, IAEA, INDC(NDS)-0833, 2021)."], "caution": "Some of these results are doubtful; see the notes after them.", "structure": {"cell": {"a": 4.133, "c": 5.755}, "sites": [["La", "1a", 0, 0, 0], ["Rh", "2e", 0, 0.5, 0.5], ["Zn", "2h", 0.5, 0.5, 0.2267], ["B", "1b", 0, 0, 0.5]], "relaxed_in": "r²SCAN", "starting_structure": "a calculated one from the Alexandria database"}, "values": {"sites": {"La": {"Vzz_1e21_V_per_m2": -15.4, "asymmetry": 0.0, "isotope": "139La", "quadrupole_coupling_size_MHz": 76.7, "highest_NQR_line_MHz": 16.4}, "Rh": {"Vzz_1e21_V_per_m2": 3.76, "asymmetry": 0.57}, "Zn": {"Vzz_1e21_V_per_m2": -4.75, "asymmetry": 0.0, "isotope": "67Zn", "quadrupole_coupling_size_MHz": 14.0, "highest_NQR_line_MHz": 4.21}, "B": {"Vzz_1e21_V_per_m2": 1.52, "asymmetry": 0.0, "Vzz_axis": "along c", "isotope": "11B", "quadrupole_coupling_size_MHz": 1.49, "highest_NQR_line_MHz": 0.744}}}, "ground_state": {"method": "r²SCAN", "program": "dft", "energy_above_hull_meV_per_atom": 50, "magnetic_order": "none"}, "notes_on_the_results": {"notes": ["By Löwdin's projections, B's p orbital along the axis of Vzz holds 0.75 electrons, and the two across it 0.91 each on average. These counts move charge from anions to cations, so they compare only between sites with like neighbours, and to about 0.03 electron. In our tests an imbalance of under 0.2 electron followed the gradient poorly.", "At La, Rh and Zn, a coarser mesh of k-points may change the gradient by up to a quarter, or by 0.04 × 10²¹ V/m² where it is small."]}, "run_times": {"this_property": ["r²SCAN single point with electric field gradients (6 atoms, 3,920 k-points): 11 s on 16 vCPUs (AMD EPYC).", "r²SCAN single point with electric field gradients (6 atoms, 1,936 k-points): 18 s on 4 vCPUs (AMD EPYC).", "r²SCAN single point (6 atoms, 864 k-points): 17 s on 4 vCPUs (AMD EPYC).", "Together these used 5.3 vCPU-minutes."]}}